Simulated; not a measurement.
{"formula": "CsTiO(AsO4)", "space_group": "Pna2_1", "property": "relaxed structure and formation energy", "method": {"name": "r²SCAN", "program": "dft", "known_error": "On oxides and halides in our tests, it missed measured formation enthalpies by 0.07 eV per atom and volumes by 1% on average. Its competing phases and elements may have used any of our builds. Put on one zero, their energies agreed within 0.13 meV per atom in nine of ten, but about one magnetic run in fifty ended in another state."}, "notes": ["A learned potential took the relaxation's first steps, and DFT finished it. No distortion of lower symmetry was looked for, except any that an order of spins or orbitals brings, so the crystal may be unstable against one.", "The hull is built from a list of measured and predicted phases of these elements, in the same method. Most of those were relaxed by a learned potential and then loosely by DFT, which in a few left the potential's cell as it was.", "In our tests the cohesive energies of 22 transition metals missed by 0.4 eV per atom on average, and a compound carries its elements' errors in proportion.", "A label such as Cs1 counts that element's sites, in the structure's order.", "The formation energy is relative to bcc Cs, ω-Ti (lower in r²SCAN than its usual form), black As (not its usual form) and O₂ molecules.", "Our list of phases has no other structure of this formula, so none was compared.", "In a wide-gap oxide of Ti, V, Nb, Ta, Mo or W, the gap in r²SCAN is typically 0 to 15% below the measured edge of absorption, by our tests."], "structure": {"cell": {"a": 13.499, "b": 6.885, "c": 10.691}, "sites": [["Cs", "4a", 0.1111, 0.1961, 0], ["Cs", "4a", 0.1139, 0.7862, 0.2426], ["Ti", "4a", 0.1294, 0.502, 0.5869], ["Ti", "4a", 0.2517, 0.2613, 0.3372], ["As", "4a", -0.0002, 0.6709, 0.8327], ["As", "4a", 0.1774, 0.0042, 0.5804], ["O", "4a", 0.0156, 0.4809, 0.4528], ["O", "4a", 0.015, 0.5402, 0.7001], ["O", "4a", 0.1038, 0.1947, 0.3088], ["O", "4a", 0.1012, 0.8125, 0.8563], ["O", "4a", 0.1102, 0.2034, 0.6169], ["O", "4a", 0.1122, 0.804, 0.5416], ["O", "4a", 0.2165, 0.4403, 0.4541], ["O", "4a", 0.217, 0.5648, 0.7024], ["O", "4a", 0.2465, 0.4546, 0.2023], ["O", "4a", 0.2449, 0.5492, 0.9583]], "relaxed_in": "r²SCAN", "before_relaxation": {"source": "a measured one from the Crystallography Open Database", "space_group": "Pna2_1", "cell": {"a": 13.489, "b": 6.864, "c": 10.691}, "sites": [["Cs", "4a", 0.1105, 0.1983, 0], ["Cs", "4a", 0.1134, 0.7859, 0.2424], ["Ti", "4a", 0.1277, 0.5029, 0.5973], ["Ti", "4a", 0.2483, 0.265, 0.3459], ["As", "4a", 0.0011, 0.674, 0.841], ["As", "4a", 0.1776, 0.0011, 0.5866], ["O", "4a", 0.0147, 0.4744, 0.4627], ["O", "4a", 0.0152, 0.5392, 0.7115], ["O", "4a", 0.1023, 0.1924, 0.3157], ["O", "4a", 0.102, 0.816, 0.8609], ["O", "4a", 0.1107, 0.2008, 0.6243], ["O", "4a", 0.1107, 0.8014, 0.5499], ["O", "4a", 0.2159, 0.4412, 0.4568], ["O", "4a", 0.2171, 0.5572, 0.7059], ["O", "4a", 0.2442, 0.449, 0.2052], ["O", "4a", 0.2469, 0.5476, 0.9633]]}}, "values": {"formation_energy_eV_per_atom": -2.336, "energy_above_hull_meV_per_atom": 0, "cohesive_energy_eV_per_atom": 5.14, "band_gap_eV": 3.53, "gap_is_direct": false, "least_direct_gap_eV": 3.54, "density_g_per_cm3": 4.49, "volume_Å3_per_atom": 15.53, "magnetic_order": "none", "dimensions_of_bonding": 3, "is_polar": true, "nearest_neighbours_Å": {"As–O": 1.67, "Ti–O": 1.76, "Cs–O": 2.85}, "neighbours": {"Cs1": "9 O at 2.85 to 3.34 Å [1 more O at 3.83 Å]", "Cs2": "9 O at 2.88 to 3.56 Å [2 more O at 3.88 to 3.98 Å]", "Ti1 and Ti2": "6 O at 1.76 to 2.15 Å [TiO₆ octahedron, uneven bonds, angles 80 to 102°]", "As1 and As2": "4 O at 1.67 to 1.70 Å [AsO₄ tetrahedron, angles 105 to 116°]", "O1, O2, O3, O9 and O10": "1 As at 1.67 to 1.70 Å, 1 Ti at 1.95 to 2.11 Å (As–O–Ti 129 to 133°) and 2 Cs (1 at 2.85 to 3.06 and 1 at 3.28 to 3.50 Å)", "O4 and O5": "1 As at 1.69 to 1.70 Å, 1 Ti at 2.03 to 2.10 Å (As–O–Ti 132 to 134°) and 1 Cs at 3.06 to 3.31 Å", "O6": "1 As at 1.69 Å, 1 Ti at 2.15 Å (As–O–Ti 133°) and 2 Cs at 3.05 and 3.20 Å", "O7": "2 Ti at 1.82 and 1.89 Å (146° apart) and 1 Cs at 2.96 Å", "O8": "2 Ti at 1.76 and 2.02 Å (143° apart) and 2 Cs at 3.01 and 3.30 Å"}, "shortest_distances_of_other_pairs_Å": {"Ti–Ti": 3.55, "Cs–As": 3.63, "Cs–Cs": 3.83, "Cs–Ti": 3.86}, "lowest_mixture_of_other_formulas": [{"formula": "CsAsO3", "space_group": "P2_1/c", "share_of_atoms": 0.625, "formation_energy_eV_per_atom": -1.674, "structure_is_by_analogy": true}, {"formula": "TiO2", "space_group": "I4_1/amd", "share_of_atoms": 0.375, "formation_energy_eV_per_atom": -3.326, "structure_is_from": "the Materials Project"}], "energy_above_that_mixture_meV_per_atom": -43}, "measured": ["Measured at 297 K: a = 13.489 Å, b = 6.864 Å and c = 10.691 Å (Nordborg, Acta Crystallographica C, 2000; COD 2010930). The relaxed volume is 0.4% larger. In the measured cell, the relaxed fractional coordinates put every atom within 0.07 Å of its measured place.", "The measured birefringence is 0.07, for light of 1,064 nm (quoted by Zhou et al., Light: Science & Applications, 2023).", "Measured: density 4.511 g/cm³ (single crystal).", "Measured: volume 15.47 Å³/atom (297 K, diffraction).", "Measured: volume 15.42 Å³/atom (183 K, diffraction)."], "notes_on_the_results": {"notes": ["Through its 6 O, each Ti shares corners with 2 Ti (Ti–O–Ti 143 to 146°) and 4 As. Through its 4 O, each As shares corners with 4 Ti. That count leaves out Cs.", "The TiO₂ in the mixture lies 14 meV per atom below its usual form, which is in space group P4_2/mnm (COD 9001681).", "The relaxed crystal is itself among the listed phases, one from the Materials Project, and the Materials Project or the COD lists a sample in its space group.", "No moments survive from a start with parallel spins.", "The band gap is indirect, from the zone-boundary point k = (0, 0.5, 0.5) to Γ. The least direct gap lies at Γ. Here k is in the reciprocal axes of the conventional cell."]}, "run_times": {"relaxation_and_ground_state": ["The learned potential PET-MAD, first guess at the structure, which DFT may not use (64 atoms): 19 s on 4 vCPUs (AMD EPYC).", "r²SCAN single point, 2 runs (64 atoms): 25 s (12 k-points, spin-polarised) and 46 s (54 k-points) on 16 vCPUs (AMD EPYC).", "r²SCAN relaxation (64 atoms, 12 k-points, 7 steps): 38 s on 16 vCPUs (AMD EPYC).", "r²SCAN single point with band energies, 2 runs (64 atoms, 12 k-points): 40 s (bands at 27 k-points) and 45 s (bands at 17 k-points) on 16 vCPUs (AMD EPYC).", "Together these used 53 vCPU-minutes."]}}